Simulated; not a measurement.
{"fragment": "SiH2SiH2", "formula": "Si2H4", "face": "NiSi₂(111)", "about": "Part of a network of reactions for the thermal atomic layer deposition of NiSi2 on itself. The slab was cut from the crystal at rev-vdW-DF2's lattice (a = 5.437 Å), and is 10.9 Å thick, with its lowest 50% of atoms held and Si outermost. In rev-vdW-DF2 it had the lowest surface energy of 18 endings of 9 low-index faces that aren't polar, each in its smallest cell, at chemical potentials midway between those of the film's equilibria with its two neighbouring solids. In rev-vdW-DF2's tests of this slab with Cl, CO and an adatom, a finer k-mesh than the energies' moved an energy of adsorption by up to 0.02 eV (2.5%), a wider cell (where the site was the same) by 0.009 eV (1.1%), and more held layers by 0.01 eV (1.2%), where the percentages are of those energies' mean size.", "method": "Plane-wave PAW DFT. rev-vdW-DF2 made the structures and vibrations, from starts that learned potentials proposed, and r²SCAN+rVV10, optB88-vdW and RPBE are single points on those structures. optB88-vdW is close kin to rev-vdW-DF2, so their agreement shows little, and RPBE has no dispersion, so it binds large fragments too weakly. A star marks what is adsorbed. Each fragment is alone in its cell on a clean face, where a film that grows is crowded and rough. Energies are electronic, with no zero-point energy unless they say so. The slab is Ni36Si72, with its lowest 54 atoms held, in a cell of 1.15 nm² by 27.5 Å, with a dipole correction. Its k-mesh is 2×2 shifted for structures and 3×3 shifted for energies, which are extrapolated from a Gaussian smearing of 0.2 eV. Each energy had a search for lower electronic states. rev-vdW-DF2's also tested for a magnet, and the other methods have spin only where it found one. Free molecules and solids were relaxed in rev-vdW-DF2 too, in cells and meshes of their own, and each method has one cutoff for them and the slab. Atoms count as bonded within 1.22 times the sum of their covalent radii plus 0.1 Å, and hollows of different stacking aren't told apart. Wavenumbers are with the slab held still, so by the reduced mass the stretch of a bond to one of its atoms is too low, by up to about half where that atom is much the lighter.", "search": "The learned potential PET-MAD relaxed 40 starts, which were made by docking it at random sites. It then tried 16 changes to the lowest. Another learned potential relaxed 96 more starts. DFT relaxed 2 of the proposed structures.", "known_errors": ["Against 9 binding energies of H, O and small molecules on Ru, Rh and Ir, derived from measurements, the mean absolute error was 0.33 eV (29% of the mean size) in rev-vdW-DF2, 0.49 (43%) in r²SCAN+rVV10, 0.33 (29%) in optB88-vdW and 0.29 (25%) in RPBE. In rev-vdW-DF2, all of them were too strong. RPBE's error is mostly that of NH₃ and two alkanes, which it binds too weakly or not at all. In rev-vdW-DF2, 7 differences between them of over 0.2 eV (0.61 on average) were 25% off, and 100% had the right sign. So rev-vdW-DF2 missed our pass mark (0.2 eV and 25%, with differences under 50% off and 85% right in sign). Trends between faces are barely tested. No measured case had a halogen, a precursor or a large ligand, or was on Mo or a compound.", "A random 75 early fragments were searched again, about three times as hard and from another seed. In rev-vdW-DF2 that found a state over 0.1 eV lower (3% of a mean formation energy) in 6 of them, by at most 0.8 eV. The larger ones among them had had about 50 to 65 starts on PET-MAD, where later ones have 112."], "first_starts_that_became_something_else_on_PET-MAD": {"SiH2SiH* + H*": 7, "2 SiH2*": 2}, "formation_energy_eV": {"reaction": "2 SiH4(g) → SiH2SiH2* + 2 H2(g)", "rev-vdW-DF2": -1.01, "r²SCAN+rVV10": -1.16, "optB88-vdW": -1.0, "RPBE": -0.4, "range": "0.76 eV, 85% of their mean size (0.16 eV without RPBE)", "signs": "agree"}, "in_rev-vdW-DF2": {"bonded": "Si to 1 Si (×2)", "bonds_to_the_slab_Å": {"Si1–Si(s)": [2.36], "Si4–Si(s)": [2.36]}, "own_bonds_Å": {"Si1–H2": 1.5, "Si1–H3": 1.5, "Si1–Si4": 2.38, "Si4–H5": 1.5, "Si4–H6": 1.5}, "bader_charge_e": 0.16, "bader_charges_e": {"Si1": 1.35, "H2": -0.64, "H3": -0.63, "Si4": 1.35, "H5": -0.63, "H6": -0.64}, "work_function_eV": {"clean": 4.74, "with_it": 4.71}, "largest_move_of_a_slab_atom_Å": 0.15, "wavenumbers_cm-1": "52 66 112 261 297 346 397 402 536 603 629 642 871 878 2097 2103 2115 2122", "poses_and_their_eV_above_it_on_the_structures_mesh": [["Si to 1 Si (×2)", 0.0], ["Si to 1 Si; Si to 1 Ni and 2 Si", 0.52]], "structure_Å": "Si1 0.00 0.00 2.26; H2 0.58 -1.11 3.08; H3 0.46 1.31 2.82; Si4 -2.38 0.01 2.26; H5 -2.84 1.32 2.82; H6 -2.97 -1.10 3.09; Si(s) 0.70 -0.09 0.01; Si(s) -3.08 -0.08 0.01"}, "run_times": ["a search for a fragment's poses with the learned potential PET-MAD (114 atoms): 284 s on 16 vCPUs (AMD EPYC).", "relaxations with a learned potential, and not DFT (114 atoms): 13 s on one shared H100.", "rev-vdW-DF2 relaxation of a slab, 3 runs (108 to 114 atoms): 33 to 565 s each on 16 vCPUs (AMD EPYC, Intel Xeon).", "rev-vdW-DF2 single point on a slab, with a search for lower electronic states, 3 runs (108 to 114 atoms): 26 to 489 s each on 16 vCPUs (AMD EPYC).", "r²SCAN+rVV10 single point on a slab, with a search for lower electronic states, 2 runs (108 to 114 atoms): 128 to 143 s each on 16 vCPUs (AMD EPYC).", "optB88-vdW single point on a slab, with a search for lower electronic states, 2 runs (108 to 114 atoms): 47 to 63 s each on 16 vCPUs (AMD EPYC).", "RPBE single point on a slab, with a search for lower electronic states, 2 runs (108 to 114 atoms): 35 to 45 s each on 16 vCPUs (AMD EPYC).", "rev-vdW-DF2 force constants of an adsorbate by finite differences in the DFT code (114 atoms): 562 s on 16 vCPUs (AMD EPYC)."]}